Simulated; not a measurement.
{"formula": "Dy2O3", "space_group": "Ia-3", "property": "Seebeck coefficient against doping and temperature", "of": {"carriers": "holes"}, "method": {"name": "Boltzmann equation at a constant relaxation time, on HSE06's bands without spin–orbit coupling, as our own script fitted them to its levels and r²SCAN's", "program": "Our DFT code and BoltzTraP2 26.3.1", "known_error": "In our only tests with gaps over 1 eV in r²SCAN, on three oxides and TiCoSb, whose gaps reach 2.2 eV, it fell short of all 14 measured coefficients, typically by a third. Those tests were with spin–orbit coupling."}, "notes": ["BoltzTraP2 interpolated the bands from 44 k-points that symmetry leaves distinct, and misses further points near the edges by about 3 meV.", "Each mass is that of one parabolic band with as many holes and the same conductivity or Seebeck coefficient.", "While one sign of carrier conducts, the coefficient depends on how the relaxation time changes with energy, and not on its length. The second set of values has scattering in proportion to the density of states, which in doped crystals missed measurements by more, nearly always falling short, and sometimes had the wrong sign.", "Doping only moves the Fermi level in the static crystal's bands, which is crude at 10²¹ per cm³. Phonon drag and polarons are left out, and whether the crystal can be so doped or so heated isn't calculated.", "The remaining notes are on the crystal's structure and ground state.", "Dy is calculated as trivalent, with its 4f electrons held in the core, so their moment and levels are left out. Its PAW file is pslibrary's, regenerated with an added f projector that was set by agreement with VASP.", "The gap in r²SCAN is usually too narrow, but the 4f levels that are left out, above all Pr's and Tb's, can really lie inside a wide gap, and make the real one narrower still."], "caution": "Some of these results are doubtful; see the notes after them.", "structure": {"cell": {"a": 10.598}, "sites": [["Dy", "8a", 0, 0, 0], ["Dy", "24d", 0.2825, 0, 0.25], ["O", "48e", 0.0986, 0.141, 0.6295]], "relaxed_in": "r²SCAN", "starting_structure": "a calculated one from the Materials Project"}, "values": {"net_doping_per_cm3": [1e+18, 1e+19, 1e+20, 1e+21], "seebeck_coefficient_microvolt_per_K": {"300 K": [763, 565, 366, 165], "600 K": [810, 611, 413, 214], "900 K": [844, 646, 447, 249]}, "seebeck_coefficient_with_scattering_by_density_of_states_microvolt_per_K": {"300 K": [753, 555, 357, 161], "600 K": [799, 601, 402, 202], "900 K": [829, 631, 432, 233]}, "conductivity_over_relaxation_time_1e18_per_ohm_m_s": {"300 K": [0.007, 0.07, 0.7, 6.4], "600 K": [0.0049, 0.049, 0.49, 4.6], "900 K": [0.0037, 0.037, 0.37, 3.5]}, "fermi_level_below_the_valence_band_top_eV": {"300 K": [-0.18, -0.12, -0.06, 0.01], "600 K": [-0.4, -0.28, -0.16, -0.04], "900 K": [-0.64, -0.47, -0.29, -0.1]}, "conductivity_mass_in_electron_masses": {"300 K": [4.0, 4.0, 4.1, 4.4], "600 K": [5.7, 5.7, 5.7, 6.1], "900 K": [7.6, 7.6, 7.6, 8.0]}, "seebeck_mass_in_electron_masses": {"300 K": [8.1, 8.1, 8.0, 7.0], "600 K": [5.8, 5.8, 5.8, 5.4], "900 K": [5.0, 5.0, 5.0, 4.8]}, "highest_power_factor_over_relaxation_time_1e10_W_per_m_K2_s": {"300 K": 18, "600 K": 21, "900 K": 22}, "doping_at_that_power_factor_per_cm3": {"300 K": 8e+20, "600 K": 1e+21, "900 K": 1e+21}, "seebeck_coefficient_at_that_power_factor_microvolt_per_K": {"300 K": 189, "600 K": 214, "900 K": 249}, "gap_of_these_bands_eV": 5.49}, "ground_state": {"method": "r²SCAN", "program": "our DFT code", "energy_above_hull_meV_per_atom": 0, "magnetic_order_without_4f_moments": "none"}, "notes_on_the_results": {"notes": ["The bands are r²SCAN's, corrected by a fit to HSE06's own levels at 33 k-points. Near the edges the fit misses a point that is left out of it by about 2 meV, on average.", "The bands have a gap of 5.49 eV, against a gap of 4.50 eV in r²SCAN. The 4f electrons of Dy are held in the core. That leaves out their moments, which would scatter the carriers, and their levels, which may lie in the gap and trap them.", "Within 0.3 eV of their top, the valence bands have maxima at a point near k = (0.5, 0, 0) (6 valleys), at a point near k = (0.37, 0, 0) (6 valleys, 0.01 eV lower), at Γ (one valley, 0.02 eV lower), at H (one valley, shared by 3 bands, 0.10 eV lower) and further off at other points. Here k is in the reciprocal axes of the conventional cell. Valleys with a barrier of under 15 meV between them count as one.", "These bands leave out spin–orbit coupling, which our DFT code can't give with the PAW files that we made to hold 4f in the core. It would change the coefficient wherever it splits or moves a band's edge. In VASP's r²SCAN, the bands have a gap of 4.50 eV with it, and a gap of 4.52 eV without.", "The highest power factor is sought among the dopings of 10¹⁷ to 10²¹ per cm³ that give the coefficient the carriers' own sign, and leave the Fermi level within 0.5 eV of the gap. At 600 and 900 K it is still rising at one of those limits.", "The remaining notes are on the crystal's structure and ground state.", "Only estimates put some other structures of this formula higher, so one may still be lower. They rest partly on a stored DFT result in VASP's r²SCAN+rVV10, shifted by a fit to the scale of our DFT code's r²SCAN, and partly on a structure that a learned potential relaxed, and DFT didn't."]}, "run_times": {"this_property": ["Our DFT code, r²SCAN single point with band energies, 3 runs (40 atoms, 3×3×3 k-mesh): from 8 s (bands at 8 k-points) to 19 s (bands at 45 k-points) on 16 vCPUs (AMD EPYC), summing to 36 s.", "Our DFT code, r²SCAN single point with band energies, 2 runs (40 atoms, 3×3×3 k-mesh): 18 s (bands at 3 k-points) and 19 s (bands at 4 k-points) on 4 vCPUs.", "Gaussian-process model of a hybrid's correction to the bands, 3 runs: 1 to 2 s each on 4 vCPUs (AMD EPYC), summing to 5 s.", "Our DFT code, HSE06 single point with band energies, 3 runs (40 atoms, 2×2×2 k-mesh, light settings): from 5.5 min to 6.7 min (both of those: bands at 9 k-points) on 16 vCPUs (AMD EPYC), summing to 19 min.", "BoltzTraP2, band interpolation and Boltzmann transport (40 atoms, 37 bands, 44 irreducible k-points): 7 s on 4 vCPUs (AMD EPYC).", "BoltzTraP2, band interpolation and search for valleys (40 atoms, 37 bands, 44 irreducible k-points): 2 s on 4 vCPUs (AMD EPYC).", "Together these used 5.2 vCPU-hours."]}}